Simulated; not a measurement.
{"film": "amorphous In–Ga–Zn oxide (In:Ga:Zn = 2:3:1)", "defect": "one H in an oxygen vacancy", "method": "Plane-wave PAW DFT in VASP 6.6.1, with the potentials In_d, Ga_d_GW, Zn, O and H, at 450 eV, in a periodic amorphous cell of about 72 metal atoms, made self-consistent at the one k-point (¼, ¼, ¼). Each run begins with a rough one in PBEsol, which in a charged cell gives a BRMIX warning, as it starts from neutral atoms. Every run is a single point at a structure that r²SCAN relaxed in our DFT code, in a cell that a learned potential had quenched. A defect's structure is a minimum from a search about one site. It needn't be the lowest there, nor its charge the stable one. The cell has one defect for about 100 O, and a uniform background cancels any charge. Its O are matched to the perfect film's by the least movement, which also names any vacant site, and a distance from the defect is from the nearest of that site and its H. r²SCAN and LAK are meta-GGAs, and HSE06 is a screened hybrid. A quadrupole coupling, as NMR sees it, is C_Q = eQV_zz/h, where V_zz is the largest principal value in size of the electric field gradient at the nucleus, with the atoms at rest and no spin. η is that tensor's asymmetry, from 0 to 1, and near 1 the sign of C_Q means little. Q is 2.85783 for ²H, −25.58 for ¹⁷O, 772 for ¹¹⁵In, 107 for ⁷¹Ga and 122 for ⁶⁷Zn, in mb (Pyykkö, Mol. Phys. 116, 1328, 2018), the last good to 8%. The cores are frozen, so their polarisation is left out. The atoms described are any H, any hydroxyl's O, the nearest metal to any H on metal and, where electrons are trapped, the nearby metal or pair of metals whose spheres gain most s electrons in r²SCAN. Beside an H, those must also match the metals that hold the electrons in our DFT code. If that leaves no O or no metal, the most changed one is added, which is that within 4 Å whose 1s level the defect moves most, up or down. In, Ga and Zn count as bonded to O within 2.65, 2.35 and 2.5 Å, and to H within 2.45, 2.2 and 2.25, and H to O within 1.3.", "film's_making": "The film is modelled by 8 cubic, periodic and stoichiometric cells of 174 atoms, with no surface and no hydrogen of their own. A learned potential cooled each from a melt, at 10 K/ps from 1,900 to 700 K, at no pressure. r²SCAN relaxed the cells to zero pressure, though a cube keeps a shear stress of about 1 GPa, and aged them: it put a vacancy (neutral, and +2) or a proton at each O, or a hydride beside each metal atom, relaxed, undid that and relaxed again, and kept any form that was over 0.04 eV lower with no O–O or metal–metal bond. A wider search can still find lower ones. A sputtered or ALD film isn't made so, and its structure may differ.", "known_errors": "Against PySCF's r²SCAN with all electrons in 11 small molecules, the gradients at In, Ga and Zn were on average 10 to 12% too small with the usual potentials, and 2 to 4% with semicore ones, which free the next s and p shells. With either they were about 4% too small at O, and 3% too large at H. In four cells of amorphous InGaZnO₄, semicore potentials raised In's by 10%, Ga's by 9% and Zn's by 4%. No value here is corrected for that. In five defects' cells with the usual potentials, a cutoff of 600 eV or four k-points moved an element's in r²SCAN by under 1% on average. No larger cell was tried, and no second code has repeated a film.", "lab_check": "Against seven measured couplings of Zn, Ga and O in crystalline oxides and hydroxides, r²SCAN's median miss was 20%, which misses our bar of 15%, LAK's 20% and HSE06's 18%. r²SCAN's were 20 to 26% too small at three Ga, 43% at the one Zn, and up to 17% too large at three O. With semicore potentials, which we tried afterwards, its median miss was 18%. We found none at In or H, or in a film.", "series": "Quadrupole couplings: single H atoms in oxygen vacancies in amorphous In–Ga–Zn oxide (In:Ga:Zn = 2:3:1)", "cell": {"name": "cell 2, site 93", "atoms_with_no_defect": "In24 Ga36 Zn12 O102", "side_Å": 12.98, "film's_density_g/cm³": 5.81}, "charge": "+1", "hydrogen_is": "H on metal", "metals_about_the_vacant_site_in_the_perfect_film": "InGa2", "atoms_within_4_Å_of_the_defect_or_described_below,_by_their_numbers_in_this_cell,_xyz_in_Å": "the vacant site: -0.16 -0.35 -0.39; H 173: 0.00 0.00 0.00; Ga 47: -0.35 -0.51 1.57; In 9: -0.57 1.54 -1.03; O 90: -0.30 0.06 -2.53; Ga 49: -1.02 -1.61 -2.29; O 86: -1.97 0.54 1.55; O 158: 1.01 -1.93 1.46; O 93: 0.93 0.54 2.43; O 110: -2.45 -1.56 -1.14; O 164: -0.35 2.87 0.65; O 130: -0.33 -3.13 -1.56; O 98: 3.12 -0.35 0.03; Ga 26: 2.53 -0.85 1.74; O 138: 1.56 2.25 -1.63; O 118: -2.66 1.49 -1.18; Zn 60: 1.04 2.39 1.98; Zn 61: 3.00 1.40 -0.50; Zn 66: -1.76 -3.43 -0.18; Ga 40: -3.57 -0.10 -1.25; O 141: -1.17 -1.44 3.02; In 17: 1.45 0.90 -3.32; O 171: 2.55 -2.87 -0.88; In 5: -2.29 2.59 1.71; O 123: 2.88 2.37 1.17", "nuclei": [{"nucleus": "²H of atom 173", "is": "an H on metal", "neighbours_(and_how_many_O_each_metal_has)": "Ga at 1.69 Å (4 O), In at 1.94 Å (5 O); nearest O at 2.55 and 2.56 Å", "C_Q_MHz": {"r²SCAN": 0.066, "LAK": 0.068, "HSE06": 0.068}, "η": {"r²SCAN": 0.21, "LAK": 0.2, "HSE06": 0.2}}, {"nucleus": "¹⁷O of atom 110", "is": "the most changed O within 4 Å", "neighbours_(and_how_many_O_each_metal_has)": "Ga at 1.84 Å (4 O), Ga at 1.84 Å (4 O), Zn at 2.21 Å (4 O)", "from_the_defect_Å": 2.7, "in_the_perfect_film": "Ga at 1.83 Å (4 O), Ga at 1.86 Å (5 O), Zn at 2.24 Å (4 O)", "moved_from_there_Å": 0.17, "in_the_perfect_film_in_r²SCAN": {"C_Q_MHz": 4.96, "η": 0.71}, "C_Q_MHz": {"r²SCAN": 4.77, "LAK": 4.42, "HSE06": 4.97}, "η": {"r²SCAN": 0.58, "LAK": 0.57, "HSE06": 0.58}}, {"nucleus": "⁷¹Ga of atom 47", "is": "the nearest metal to an H on metal", "neighbours": "O at 1.87, 1.90, 1.93 and 1.97 Å; H at 1.69 Å; nearest metal Ga at 2.91 Å", "from_the_defect_Å": 1.69, "in_the_perfect_film": "O at 1.85, 1.90, 1.92, 1.96 and 2.02 Å; nearest metal Ga at 2.90 Å", "moved_from_there_Å": 0.16, "in_the_perfect_film_in_r²SCAN": {"C_Q_MHz": -17.5, "η": 0.9}, "C_Q_MHz": {"r²SCAN": 15.0, "LAK": 15.2, "HSE06": 15.5}, "η": {"r²SCAN": 0.4, "LAK": 0.39, "HSE06": 0.35}}], "other_atoms_within_4_Å": {"columns": "the atom (and its neighbours), its distance from the defect in Å, C_Q in MHz in the perfect film in r²SCAN, the same here in r²SCAN, LAK and HSE06, and η here in r²SCAN", "rows": ["In 9 (5 O and 1 H, was 6 O) 1.94 127 196 193 204 0.48", "O 90 (In2Ga, was In3Ga) 2.19 -2.31 4.34 -4.04 4.59 0.99", "Ga 49 (4 O, was 5 O) 2.44 -15.9 13.5 13.5 14.3 0.91", "O 86 (In2Ga) 2.56 4.98 4.69 4.35 4.92 0.43", "O 158 (Ga3) 2.63 5.16 5.54 5.24 5.74 0.38", "O 93 (Ga2Zn2) 2.66 -2.34 -2.11 -2.05 -2.16 0.61", "O 164 (In3Zn) 2.96 1.44 1.21 1.12 1.31 0.46", "O 130 (Ga2Zn) 3.03 5.97 5.35 4.97 5.56 0.33", "O 98 (Ga2Zn) 3.14 5.57 5.54 5.13 5.75 0.47", "Ga 26 (5 O) 3.18 -20.0 -21.0 -21.2 -21.8 0.27", "O 138 (In2GaZn) 3.19 -2.93 -2.88 -2.77 -3.01 0.36", "O 118 (In2Ga) 3.20 4.89 5.11 4.69 5.40 0.25", "Zn 60 (4 O) 3.27 15.4 15.3 15.7 15.6 0.37", "Zn 61 (4 O) 3.35 -23.8 -23.2 -23.4 -24.3 0.49", "Zn 66 (4 O) 3.48 29.0 27.1 27.8 27.5 0.41", "Ga 40 (4 O) 3.53 10.7 9.2 9.3 9.7 0.12", "O 141 (InGa2) 3.54 3.29 3.43 3.18 3.62 0.50", "In 17 (6 O) 3.57 121 -113 -113 -120 0.92", "O 171 (Ga3) 3.73 4.77 4.84 4.50 5.05 0.33", "In 5 (5 O) 3.86 226 204 203 216 0.32", "O 123 (InGaZn2) 3.91 2.88 2.84 2.73 2.93 0.78"]}, "run_times": ["r²SCAN ground state, with core levels and field gradients, in VASP, 2 runs (174 atoms): 604 to 697 s each on 16 vCPUs (AMD EPYC, Intel Xeon).", "LAK ground state, with core levels and field gradients, in VASP (174 atoms): 793 s on 16 vCPUs (Intel Xeon).", "HSE06 ground state, with core levels and field gradients, in VASP (174 atoms): 3,717 s on 16 vCPUs (AMD EPYC)."]}